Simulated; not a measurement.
{"formula": "Rb4U3PuTe8", "space_group": "R-3m", "property": "magnetic ground state among collinear orders", "method": {"name": "r²SCAN+rVV10", "program": "dft", "known_error": "On compounds of Ce, Yb and the actinides in our tests, it told rightly whether a magnet has a net moment or is an antiferromagnet in 29 of 41, and gave moments to 30 of 43 that have no magnetic order."}, "notes": ["The moments are spins alone, and a site's is that within a sphere whose radius is about 0.4 of its atom's shortest bond.", "A label such as Te1 counts that element's sites, in the structure's order.", "The values with spin–orbit coupling rest on a further run, with no atom moved and the spins started along c. All the others leave it out. A small change in an actinide's spin doesn't show that the coupling matters little.", "The polarisation is averaged over about 0.1 eV.", "A partly filled 5f shell has several states in r²SCAN, and a calculation can end in one that is up to 0.1 eV per atom above the lowest, with another gap and another ranking of the magnetic orders. In our tests, r²SCAN's volumes for metals with moments on uranium, plutonium or americium ran from 6% too small to 15% too large.", "The moments on uranium and plutonium are the spins alone, without the orbital moment, which opposes the spin and is usually as large or larger. The real moments on uranium and plutonium, and their order, may be quite different, and in many such metals they vanish. With five 5f electrons plutonium's real moment is about 1 μB at most, and with six it is zero, so a larger spin here doesn't mean a larger real moment.", "r²SCAN+rVV10 can give a metal moments that are too large, or that the real one lacks, and can choose the wrong order."], "caution": "Some of these results are doubtful; see the notes after them.", "values": {"magnetic_order": "ferromagnetic", "kind_of_order_is_decided_in_this_method": true, "net_moment_μB_per_formula_unit": 14.0, "magnetisation_T": 0.26, "site_moments_μB": {"U": 2.76, "Pu": 5.12, "Te1": -0.04, "Te2": -0.06}, "spin_polarisation_at_fermi_level_percent": 100, "whole_band_gap_of_the_insulating_spin_eV": 2.27, "with_spin_orbit": {"sizes_of_spin_moments_μB": {"U": 2.63, "Pu": 4.94}, "net_spin_moment_μB_per_formula_unit": 13.54}, "without_it_on_the_same_k_points": {"sizes_of_spin_moments_μB": {"U": 2.76, "Pu": 5.13}, "net_spin_moment_μB_per_formula_unit": 14.0}, "list_of_orders_from_another_structure_or_filling": [{"order": "parallel spins", "energy_meV_per_magnetic_atom": 0}, {"order": "spins opposed in none of the U–U pairs at 4.58 Å, none of the Pu–U pairs at 4.58 Å and all of the U–U pairs at 8.89 Å", "energy_meV_per_magnetic_atom": 6.0}, {"order": "spins opposed in 2/3 of the U–U pairs at 4.58 Å, 2/3 of the Pu–U pairs at 4.58 Å and 2/3 of the U–U pairs at 8.89 Å", "energy_meV_per_magnetic_atom": 6.4}, {"order": "Pu opposed to U (spins opposed in none of the U–U pairs at 4.58 Å, all of the Pu–U pairs at 4.58 Å and none of the U–U pairs at 8.89 Å)", "energy_meV_per_magnetic_atom": 8.3}]}, "structure": {"cell": {"a": 9.221, "c": 25.284}, "sites": [["Rb", "3a", 0, 0, 0], ["Rb", "9e", 0.5, 0, 0], ["U", "9d", 0.5, 0, 0.5], ["Pu", "3b", 0, 0, 0.5], ["Te", "6c", 0, 0, 0.2359], ["Te", "18h", 0.1664, 0.8336, 0.0979]], "relaxed_in": "r²SCAN+rVV10", "starting_structure": "a calculated one from the Alexandria database"}, "ground_state": {"method": "r²SCAN+rVV10", "program": "dft", "energy_above_hull_meV_per_atom": 0}, "notes_on_the_results": {"notes": ["By their coarse meshes of k-points, the list's energies can be several meV off.", "The runs in the list of orders had another structure, spin state or filling of the orbitals than the ground state, so their energies don't measure the coupling of its spins.", "This is the lowest state found from six collinear starts. The list's distances and energies, per U or Pu atom, are from rougher runs with fewer k-points, on the structure to which parallel spins first relaxed. With the two compared states relaxed and with the full k-points, the best other state, with Pu opposed to U, lies 24 meV per U or Pu atom higher. The list leaves out further states, from +21 up.", "Parallel spins gain 34 meV per U or Pu atom by a distortion that changes the crystal's symmetry, to which an opposed order led. Much of that gain may come from another filling of the f orbitals, and not from the atoms' moves.", "Another order, which lay 6.0 meV per U or Pu atom above parallel spins in the rougher runs, has no final run on this state's structure. So their lead may be smaller.", "It is a half-metal, with its gap in the minority spin. DFT can miss strong correlation in the 5f bands of uranium and plutonium, so the real states at the Fermi level may be quite different.", "Spin–orbit coupling takes the ground state's density of states at the Fermi level from 0.22 to 0.26 per eV per atom."]}}